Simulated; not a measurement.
{"fragment": "EtCpH", "formula": "C7H10", "abbreviations": {"EtCpH": "1-ethylcyclopentadiene, C7H10"}, "face": "NiAl(110)", "about": "Part of a network of reactions for the thermal atomic layer deposition of NiAl on itself. The slab was cut from the crystal at rev-vdW-DF2's lattice (a = 2.881 Å), and is 6.2 Å thick, with its lowest 50% of atoms held and Al and Ni outermost. In rev-vdW-DF2 it had the lowest surface energy of 8 endings of 5 low-index faces that aren't polar, each in its smallest cell, at chemical potentials midway between those of the film's equilibria with its two neighbouring solids. In rev-vdW-DF2's tests of this slab with Cl, CO and an adatom, a finer k-mesh than the energies' moved an energy of adsorption by up to 0.02 eV (1.2%), a wider cell (where the site was the same) by 0.01 eV (1.1%), and more held layers by 0.04 eV (2.9%), where the percentages are of those energies' mean size.", "method": "Plane-wave PAW DFT. rev-vdW-DF2 made the structures and vibrations, from starts that learned potentials proposed, and r²SCAN+rVV10, optB88-vdW and RPBE are single points on those structures. optB88-vdW is close kin to rev-vdW-DF2, so their agreement shows little, and RPBE has no dispersion, so it binds large fragments too weakly. A star marks what is adsorbed. Each fragment is alone in its cell on a clean face, where a film that grows is crowded and rough. Energies are electronic, with no zero-point energy unless they say so. The slab is Al32Ni32, with its lowest 32 atoms held, in a cell of 0.94 nm² by 25 Å, with a dipole correction. Its k-mesh is 2×2 shifted for structures and 3×3 for energies, which are extrapolated from a Gaussian smearing of 0.2 eV. Each energy had a search for lower electronic states. rev-vdW-DF2's also tested for a magnet, and the other methods have spin only where it found one. Free molecules and solids were relaxed in rev-vdW-DF2 too, in cells and meshes of their own, and each method has one cutoff for them and the slab. Atoms count as bonded within 1.22 times the sum of their covalent radii plus 0.1 Å, and hollows of different stacking aren't told apart. Wavenumbers are with the slab held still, so by the reduced mass the stretch of a bond to one of its atoms is too low, by up to about half where that atom is much the lighter.", "search": "The learned potential PET-MAD relaxed 112 starts, which were made by docking it at random sites. It then tried 96 changes to the lowest. Another learned potential relaxed 144 more starts. DFT relaxed 5 of the proposed structures.", "known_errors": ["Against 9 binding energies of H, O and small molecules on Ru, Rh and Ir, derived from measurements, the mean absolute error was 0.33 eV (29% of the mean size) in rev-vdW-DF2, 0.49 (43%) in r²SCAN+rVV10, 0.33 (29%) in optB88-vdW and 0.29 (25%) in RPBE. In rev-vdW-DF2, all of them were too strong. RPBE's error is mostly that of NH₃ and two alkanes, which it binds too weakly or not at all. In rev-vdW-DF2, 7 differences between them of over 0.2 eV (0.61 on average) were 25% off, and 100% had the right sign. So rev-vdW-DF2 missed our pass mark (0.2 eV and 25%, with differences under 50% off and 85% right in sign). Trends between faces are barely tested. No measured case had a halogen, a precursor or a large ligand, or was on Mo or a compound.", "A random 75 early fragments were searched again, about three times as hard and from another seed. In rev-vdW-DF2 that found a state over 0.1 eV lower (3% of a mean formation energy) in 6 of them, by at most 0.8 eV. The larger ones among them had had about 50 to 65 starts on PET-MAD, where later ones have 112."], "adsorption_energy_eV": {"reaction": "EtCpH(g) → EtCpH*", "rev-vdW-DF2": -0.78, "r²SCAN+rVV10": -0.92, "optB88-vdW": -0.78, "RPBE": 0.47, "range": "1.39 eV, 188% of their mean size (0.14 eV without RPBE)", "signs": "differ, but only by RPBE's"}, "formation_energy_eV": {"reaction": "7 CH4(g) → EtCpH* + 9 H2(g)", "rev-vdW-DF2": 6.33, "r²SCAN+rVV10": 7.1, "optB88-vdW": 6.3, "RPBE": 8.42, "range": "2.12 eV, 30% of their mean size (0.80 eV without RPBE)", "signs": "agree"}, "desorption": {"about": "Whole, by detailed balance with an ideal gas, assuming that every collision sticks with no barrier, on 15 sites a nm². It may react sooner. The adsorbate's atoms vibrate harmonically on a rigid slab, with imaginary modes and those under 50 cm⁻¹ raised to that, which understates the entropy of what is loosely bound.", "°C": [200, 300, 400], "rev-vdW-DF2_zero_point_change_on_adsorbing_eV": 0.01, "free_energy_of_adsorption_at_10_Pa_eV": {"rev-vdW-DF2": [0.57, 0.85, 1.12], "r²SCAN+rVV10": [0.43, 0.7, 0.97], "optB88-vdW": [0.57, 0.85, 1.12]}, "log10_rate_constant_per_s": {"rev-vdW-DF2": [10.0, 11.3, 12.2], "r²SCAN+rVV10": [8.5, 10.1, 11.1], "optB88-vdW": [10.0, 11.3, 12.2], "range": [1.5, 1.2, 1.1]}, "unbound_at_this_structure_or_too_weakly_bound_for_a_rate_in": ["RPBE"]}, "in_rev-vdW-DF2": {"bonded": "C to 1 Ni (×2)", "bonds_to_the_slab_Å": {"C11–Ni(s)": [2.16], "C13–Ni(s)": [2.14]}, "own_bonds_Å": {"C1–C5": 1.52, "C5–C8": 1.49, "C8–C9": 1.36, "C9–C11": 1.47, "C11–C13": 1.43, "C8–C15": 1.5, "C13–C15": 1.53}, "bader_charge_e": -0.24, "bader_charges_e": {"C1": 0.02, "C5": 0.05, "C8": -0.04, "C9": -0.12, "C11": -0.16, "C13": -0.17, "C15": 0.01}, "work_function_eV": {"clean": 4.89, "with_it": 3.91}, "d_band_centre_of_the_bonded_atoms_when_clean_eV": -1.53, "largest_move_of_a_slab_atom_Å": 0.33, "wavenumbers_cm-1": "36 54 74 88 123 163 189 232 242 323 358 407 536 608 719 744 784 832 852 874 893 951 970 985 1043 1050 1058 1116 1126 1222 1236 1248 1291 1333 1348 1364 1370 1401 1442 1448 1555 2854 2872 2892 2907 2927 2990 3011 3047 3068 3101", "poses_and_their_eV_above_it_on_the_structures_mesh": [["C to 1 Ni (×2)", 0.0], ["no bond to the slab", 0.03], ["C to 1 Ni (×2)", 0.11], ["C to 1 Ni (×2); C to 1 Al and 1 Ni (×2)", 0.13]], "structure_Å": "C1 0.00 0.00 3.70; H2 0.54 -0.08 2.74; H3 -0.14 -1.02 4.09; H4 0.64 0.55 4.41; C5 -1.34 0.69 3.52; H6 -1.91 0.71 4.47; H7 -1.98 0.10 2.83; C8 -1.27 2.09 3.00; C9 -0.17 2.81 2.63; H10 0.86 2.47 2.70; C11 -0.56 4.15 2.17; H12 0.08 5.02 2.33; C13 -1.99 4.23 2.18; H14 -2.49 5.17 2.41; C15 -2.50 2.95 2.84; H16 -2.89 3.20 3.84; H17 -3.32 2.42 2.32; Ni(s) -1.31 4.22 0.15"}, "run_times": ["a search for a fragment's poses with the learned potential PET-MAD (81 atoms): 798 s on 16 vCPUs (AMD EPYC).", "relaxations with a learned potential, and not DFT (81 atoms): 27 s on one shared H100.", "rev-vdW-DF2 relaxation of a slab, 6 runs (64 to 81 atoms): 23 to 181 s each on 16 vCPUs (AMD EPYC).", "rev-vdW-DF2 single point on a slab, with a search for lower electronic states, 4 runs (64 to 81 atoms): 12 to 265 s each on 16 vCPUs (AMD EPYC).", "r²SCAN+rVV10 single point on a slab, with a search for lower electronic states, 2 runs (64 to 81 atoms): 68 to 140 s each on 16 vCPUs (AMD EPYC).", "optB88-vdW single point on a slab, with a search for lower electronic states, 2 runs (64 to 81 atoms): 25 to 44 s each on 16 vCPUs (AMD EPYC).", "RPBE single point on a slab, with a search for lower electronic states, 2 runs (64 to 81 atoms): 17 to 41 s each on 16 vCPUs (AMD EPYC).", "rev-vdW-DF2 force constants of an adsorbate by finite differences in the DFT code, 3 runs (81 atoms): 239 to 408 s each on 16 vCPUs (AMD EPYC)."]}